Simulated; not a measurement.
{"formula": "Tl5AgI4Br2", "space_group": "Amm2", "property": "Bader charges", "method": {"name": "r²SCAN+rVV10, with Bader's analysis of the density", "program": "our DFT code", "known_error": "In our tests on over 100 crystals, our DFT code's and VASP's mean charges of an element differed by 0.01 e in the median, and by about 0.3 e at most, in perchlorates, where our DFT code's match a calculation with all the electrons."}, "notes": ["A Bader charge is not an oxidation state: in a salt it's usually smaller, and in an alloy it also counts how the atoms share the space.", "Our own script averages the atoms' charges, and gives any maximum of the density on a bond between two like atoms of a non-metal or metalloid to those atoms.", "The values leave out spin–orbit coupling.", "The remaining notes are on the crystal's structure and ground state.", "r²SCAN+rVV10 puts Cu's and Ag's filled d levels too high, so such a compound's gap is typically 1 to 2 eV too narrow, and can close.", "With spin–orbit coupling a gap in r²SCAN+rVV10 is usually too narrow, so it needn't be nearer the real one than the gap without."], "caution": "The crystal's structure or ground state is in some doubt; see the notes after the results.", "structure": {"cell": {"a": 10.238, "b": 11.515, "c": 8.29}, "sites": [["Tl", "2a", 0, 0, 0], ["Tl", "8f", 0.2458, 0.2193, 0.5068], ["Ag", "2b", 0.5, 0, 1.0054], ["I", "4c", 0.2827, 0, 0.7943], ["I", "4e", 0.5, 0.1817, 0.2366], ["Br", "4d", 0, 0.2119, 0.25]], "relaxed_in": "r²SCAN+rVV10", "starting_structure": "a calculated one from the Alexandria database"}, "values": {"mean_charges_e": {"Tl": 0.63, "Ag": 0.32, "I": -0.53, "Br": -0.68}, "mean_basin_volumes_Å3": {"Tl": 33.7, "Ag": 23.9, "I": 46.7, "Br": 39.7}}, "ground_state": {"method": "r²SCAN+rVV10", "program": "our DFT code", "energy_above_hull_meV_per_atom": 94, "magnetic_order": "none"}, "notes_on_the_results": {"notes": ["The basins leave out 6% of the cell, where the density is under 0.001 electrons per bohr³.", "The remaining notes are on the crystal's structure and ground state.", "The crystal's relaxation moved far from the starting structure."]}, "run_times": {"this_property": ["Our DFT code, r²SCAN+rVV10 single point with Bader charges (12 atoms, 96 k-points): 1.8 min on 4 vCPUs (Intel Xeon)."]}}